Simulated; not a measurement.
{"formula": "CuScO2", "space_group": "R-3m", "property": "Seebeck coefficient against doping and temperature", "of": {"carriers": "electrons"}, "method": {"name": "Boltzmann equation at a constant relaxation time, on HSE06's bands with spin–orbit coupling, as our own script fitted them to its levels and r²SCAN's", "program": "The DFT code and BoltzTraP2 26.3.1", "known_error": "In our only tests with gaps over 1 eV in r²SCAN, on three oxides and TiCoSb, whose gaps reach 2.2 eV, it fell short of all 14 measured coefficients, typically by a third."}, "notes": ["BoltzTraP2 interpolated the bands from 482 k-points that symmetry leaves distinct, and misses further points near the edges by about 1 meV.", "Each mass is that of one parabolic band with as many electrons and the same conductivity or Seebeck coefficient.", "The values without an axis are for grains of all orientations side by side.", "While one sign of carrier conducts, the coefficient depends on how the relaxation time changes with energy, and not on its length. The second set of values has scattering in proportion to the density of states, which in doped crystals missed measurements by more, nearly always falling short, and sometimes had the wrong sign.", "Doping only moves the Fermi level in the static crystal's bands, which is crude at 10²¹ per cm³. Phonon drag and polarons are left out, and whether the crystal can be so doped or so heated isn't calculated.", "The remaining notes are on the crystal's structure and ground state.", "r²SCAN binds monovalent Cu in oxides too weakly against divalent Cu and the metal, by about 0.1 eV for each Cu atom in our test against measurement. So it makes Cu₂O unstable against CuO and Cu, though the real one is stable.", "r²SCAN puts Cu's and Ag's filled d levels too high, so such a compound's gap is typically 0.8 to 1.5 eV too narrow, and can close."], "caution": "Some of these results are doubtful; see the notes after them.", "values": {"net_doping_per_cm3": [1e+18, 1e+19, 1e+20, 1e+21], "seebeck_coefficient_microvolt_per_K": {"300 K": [-570, -373, -187, -63], "600 K": [-670, -472, -279, -118], "900 K": [-732, -534, -338, -161]}, "seebeck_coefficient_with_scattering_by_density_of_states_microvolt_per_K": {"300 K": [-515, -318, -138, -29], "600 K": [-607, -409, -217, -66], "900 K": [-663, -465, -270, -101]}, "seebeck_coefficient_by_axis_microvolt_per_K": {"a": {"300 K": [-569, -372, -186, -61], "600 K": [-668, -470, -276, -115], "900 K": [-727, -529, -334, -156]}, "c": {"300 K": [-574, -376, -190, -67], "600 K": [-677, -479, -286, -125], "900 K": [-741, -543, -347, -171]}}, "conductivity_over_relaxation_time_1e18_per_ohm_m_s": {"300 K": [0.04, 0.4, 3.9, 35], "600 K": [0.037, 0.37, 3.7, 34], "900 K": [0.035, 0.35, 3.5, 32]}, "conductivity_over_relaxation_time_by_axis_1e18_per_ohm_m_s": {"a": {"300 K": [0.043, 0.43, 4.2, 36], "600 K": [0.039, 0.39, 3.9, 35], "900 K": [0.036, 0.36, 3.6, 33]}, "c": {"300 K": [0.034, 0.34, 3.4, 32], "600 K": [0.033, 0.33, 3.3, 32], "900 K": [0.032, 0.32, 3.2, 31]}}, "fermi_level_above_the_conduction_band_bottom_eV": {"300 K": [-0.11, -0.05, 0.03, 0.18], "600 K": [-0.27, -0.15, -0.02, 0.16], "900 K": [-0.46, -0.28, -0.1, 0.13]}, "conductivity_mass_in_electron_masses": {"300 K": [0.7, 0.7, 0.72, 0.81], "600 K": [0.75, 0.76, 0.76, 0.83], "900 K": [0.81, 0.81, 0.82, 0.87]}, "seebeck_mass_in_electron_masses": {"300 K": [1.8, 1.8, 1.8, 2.2], "600 K": [2.0, 2.0, 2.0, 2.2], "900 K": [2.1, 2.1, 2.1, 2.3]}, "highest_power_factor_over_relaxation_time_1e10_W_per_m_K2_s": {"300 K": 15, "600 K": 47, "900 K": 84}, "doping_at_that_power_factor_per_cm3": {"300 K": 3e+20, "600 K": 1e+21, "900 K": 1e+21}, "seebeck_coefficient_at_that_power_factor_microvolt_per_K": {"300 K": -119, "600 K": -118, "900 K": -161}, "gap_of_these_bands_eV": 3.58}, "structure": {"cell": {"a": 3.216, "c": 17.031}, "sites": [["Cu", "3a", 0, 0, 0], ["Sc", "3b", 0, 0, 0.5], ["O", "6c", 0, 0, 0.107]], "relaxed_in": "r²SCAN", "starting_structure": "a measured one from the Crystallography Open Database"}, "ground_state": {"method": "r²SCAN", "program": "dft", "energy_above_hull_meV_per_atom": 12, "magnetic_order": "none"}, "notes_on_the_results": {"notes": ["The bands are r²SCAN's, corrected by a fit to HSE06's own levels at 64 k-points. Near the edges the fit misses a point that is left out of it by about 6 meV, on average.", "The bands have a gap of 3.58 eV, against a gap of 2.45 eV in r²SCAN with spin–orbit coupling.", "Within 0.3 eV of their bottom, the conduction bands have minima at the zone-boundary point k = (0.5, 0, 0.5) (3 valleys). Here k is in the reciprocal axes of the conventional cell. Valleys with a barrier of under 15 meV between them count as one.", "The highest power factor is sought among the dopings of 10¹⁷ to 10²¹ per cm³ that give the coefficient the carriers' own sign, and leave the Fermi level within 0.5 eV of the gap. At 600 and 900 K it is still rising at one of those limits."]}, "run_times": {"this_property": ["r²SCAN+SOC single point with band energies, 7 runs (4 atoms, 196 k-points): from 6 s (bands at 22 k-points) to 19 s (bands at 138 k-points) on 4 vCPUs (AMD EPYC), summing to 93 s.", "Gaussian-process model of a hybrid's correction to the bands, 3 runs: 1 to 2 s each on 4 vCPUs (AMD EPYC), summing to 5 s.", "HSE06+SOC single point with band energies, 2 runs (4 atoms, 108 k-points, light settings): 2.2 min (bands at 28 k-points) and 2.7 min (bands at 20 k-points) on 16 vCPUs (AMD EPYC).", "BoltzTraP2, band interpolation and Boltzmann transport (4 atoms, 4 bands, 482 irreducible k-points): 9 s on 4 vCPUs (AMD EPYC).", "BoltzTraP2, band interpolation and search for valleys (4 atoms, 4 bands, 482 irreducible k-points): 7 s on 4 vCPUs (AMD EPYC).", "Together these used 86 vCPU-minutes."]}}